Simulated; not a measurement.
{"formula": "RbLiRuF6", "space_group": "P312", "property": "relaxed structure and formation energy", "method": {"name": "r²SCAN", "program": "dft", "known_error": "On oxides and halides in our tests, it missed measured formation enthalpies by 0.07 eV per atom and volumes by 1% on average. Its competing phases and elements may have used any of our builds. Put on one zero, their energies agreed within 0.13 meV per atom in nine of ten, but about one magnetic run in fifty ended in another state."}, "notes": ["A learned potential took the relaxation's first steps, and DFT finished it. No distortion of lower symmetry was looked for, except any that an order of spins or orbitals brings, so the crystal may be unstable against one.", "The hull is built from a list of measured and predicted phases of these elements, in the same method. Most of those were relaxed by a learned potential and then loosely by DFT, which in a few left the potential's cell as it was.", "In our tests the cohesive energies of 22 transition metals missed by 0.4 eV per atom on average, and a compound carries its elements' errors in proportion.", "The formation energy is relative to bcc Rb, bcc Li, hcp Ru and F₂ molecules.", "Our list of phases has no other structure of this formula, so none was compared.", "The calculation leaves out spin–orbit coupling, which is strong on Ru, and can change or remove the moments, and with them the order and any gap.", "r²SCAN can choose the wrong magnetic order, or give one to a crystal that really has none."], "caution": "Some of these results are doubtful; see the notes after them.", "structure": {"cell": {"a": 5.264, "c": 6.126}, "sites": [["Rb", "1a", 0, 0, 0], ["Li", "1d", "1/3", "2/3", 0.5], ["Ru", "1f", "2/3", "1/3", 0.5], ["F", "6l", 0.3761, 0.0145, 0.6737]], "relaxed_in": "r²SCAN", "before_relaxation": {"source": "a calculated one from the Alexandria database", "space_group": "P312", "cell": {"a": 5.382, "c": 6.151}, "sites": [["Rb", "1a", 0, 0, 0], ["Li", "1d", "1/3", "2/3", 0.5], ["Ru", "1f", "2/3", "1/3", 0.5], ["F", "6l", 0.3801, 0.0185, 0.678]]}}, "values": {"formation_energy_eV_per_atom": -2.561, "energy_above_hull_meV_per_atom": 28, "cohesive_energy_eV_per_atom": 4.1, "band_gap_eV": 0.71, "gap_is_direct": true, "least_direct_gap_eV": 0.71, "density_g_per_cm3": 3.47, "volume_Å3_per_atom": 16.33, "magnetic_order": "ferromagnetic", "kind_of_order_is_decided_in_this_method": false, "net_moment_μB_per_formula_unit": 2.0, "dimensions_of_bonding": 3, "is_polar": false, "nearest_neighbours_Å": {"Ru–F": 1.93, "Li–F": 2.03, "Rb–F": 2.79}, "neighbours": {"Rb": "6 F at 2.79 Å", "Li": "6 F at 2.03 Å [LiF₆ octahedron, angles 77 to 95°]", "Ru": "6 F at 1.93 Å [RuF₆ octahedron, angles 82 to 93°]", "F": "1 Ru at 1.93 Å, 1 Li at 2.03 Å and 1 Rb at 2.79 Å"}, "shortest_distances_of_other_pairs_Å": {"Li–Ru": 3.04}, "lowest_mixture_of_other_formulas": [{"formula": "Li2RuF6", "space_group": "P4_2/mnm", "share_of_atoms": 0.5, "formation_energy_eV_per_atom": -2.573, "structure_is_from": "the Materials Project"}, {"formula": "Rb2RuF6", "space_group": "P-3m1", "share_of_atoms": 0.5, "formation_energy_eV_per_atom": -2.604, "structure_is_from": "OQMD"}], "energy_above_that_mixture_meV_per_atom": 28}, "notes_on_the_results": {"notes": ["The lowest orders that were compared lie within 1 meV per magnetic atom of each other, so in this method the crystal would order only below about 10 K, if at all, unless other pairs of spins couple more strongly.", "Through its 6 F, Li shares edges with 3 Ru. Through its 6 F, Ru shares edges with 3 Li. That count leaves out Rb.", "The magnetic order is undecided, since the lowest states are too close to rank with confidence.", "The band gap is direct, at a point near k = (0.33, 0.33, 0.4). Both edges of the gap belong to the minority spin. The valence bands are as high at a point near k = (0.66, −0.33, 0.35), to within 0.01 eV. The conduction bands are as low at M, to within 0.01 eV. Here k is in the reciprocal axes of the conventional cell.", "Without a U, the gap in r²SCAN of a compound with moments on an open d shell can be several times too narrow."]}, "run_times": {"relaxation_and_ground_state": ["The learned potential PET-MAD, first guess at the structure, which DFT may not use (9 atoms): 11 s on 4 vCPUs (AMD EPYC).", "r²SCAN single point (9 atoms, 81 k-points, spin-polarised): 29 s on 4 vCPUs (Intel Xeon).", "r²SCAN relaxation (9 atoms, 150 k-points, spin-polarised, 5 steps): 15 s on 16 vCPUs (Intel Xeon).", "r²SCAN single point, 7 runs: from 9 s (9 atoms, 150 k-points, light settings) to 26 s (18 atoms, 75 k-points, spin-polarised, light settings) on 4 vCPUs (Intel Xeon), summing to 2.1 min.", "r²SCAN single point, 3 runs (18 atoms, spin-polarised): from 20 s (96 k-points, light settings) to 20 s (147 k-points) on 16 vCPUs, summing to 60 s.", "r²SCAN single point with band energies (9 atoms, 294 k-points, bands at 115 k-points, spin-polarised): 35 s on 16 vCPUs (AMD EPYC).", "r²SCAN single point with band energies (9 atoms, 294 k-points, bands at 31 k-points, spin-polarised): 28 s on 4 vCPUs (Intel Xeon).", "Together these used 42 vCPU-minutes."]}}